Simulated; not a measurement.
{"material": "amorphous As₁₆Se₄₈S₂₆Te₁₀", "family": "infrared chalcogenide glasses", "design": {"base": "Se", "second": "As", "second_percent": 16, "third": "Te", "third_percent": 10, "fourth": "S", "fourth_percent": 26}, "nominal_atomic_percent": {"As": 16.0, "S": 26.0, "Se": 48.0, "Te": 10.0}, "method": "One cell of this glass, which learned potentials quenched from the melt and DFT then relaxed. One cell's values scatter about the glass's. The melts were cooled under a load, which was chosen to bring six trial glasses near their measured densities. So fast a quench leaves more disorder than a real glass has, and the composition may really crystallise or unmix. The cells were relaxed in r²SCAN+rVV10 at one k-point, without spin, first by VASP and then more tightly by our DFT code, which moved this cell's atoms by up to 0.25 Å. The density, the neighbours, the spectrum and HSE06's levels are our DFT code's, of the cells as it left them. The moduli, the formation energy and any dielectric constant are VASP's, of the cells as VASP had left them. A cell counts as relaxed if no force is over 0.15 eV/Å. A learned potential proposes how the ions follow a strain or a field, and directions in which it slides are pinned. That can leave one cell's modulus a fifth too high. The moduli are Voigt's averages, an upper bound. Neighbours are counted within 0.4 Å of the sum of their covalent radii but not across four-membered rings, and their means are over the atoms. The mean bond length averages each kind of bond's median. The formation energy is from the elements' crystals and molecules, whose runs had their own cutoff and k-meshes, with no correction. The electrons' responses are plain r²SCAN's. The spectrum is our DFT code's, of independent electrons on a 2×2×2 mesh, with the empty bands raised by HSE06's shift. Tauc's line is fitted where α is 100,000 to 400,000 per cm. The index is at 1550 nm, from that spectrum alone. The index leaves out the defects' absorption, below the Tauc gap or under 0.25 eV in r²SCAN. From that cut up to the foot of the range of Tauc's fit, or to 0.2 eV above the cut if that is higher, ε₂ is capped by a curve of Tauc's form, (1 − cut/E)², which is scaled to meet the spectrum there, so that ε₂ falls to zero with no step. That shape is a choice. The cut, and the share of ε₂ that the cap keeps, are the whole glass's. A nearly gapless cell's index can be a fifth from the others'. In plain r²SCAN this cell's gap is 0.51 eV at Γ, but 0.40 eV on the spectrum's mesh, so a gap at Γ overstates its band gap.", "check_against_measurements": {"summary": "Against measurements on chalcogenide films and glasses, this method's mean error, and its root-mean-square error in a change, were: density 3% low and 4% (32 cases, and 1 with no value); Young's modulus 14% low and 20% (32 cases); index 7% high and 11% (18 cases); dielectric constant κ 4% high and 24% (8 cases, and 2 with no value); Tauc gap 22% low and 29% (27 cases). Over amorphous materials of all sorts, they were 1% high and 2% for 50 bond lengths, and 1% high and 13% for 53 coordination numbers. Between like materials the Tauc gap did no better than predicting no change. There were too few cases to judge dielectric constant κ. No formation energy or thermal conductivity was compared. The check didn't have the cap on the spectrum, or our DFT code's relaxation, spectra and levels, so the errors with those are untested.", "properties": {"density": {"bar": "met", "least_change_taken_as_resolved": "10%"}, "Young's modulus": {"bar": "missed, with an error in a change of 20%, against a bar of 13% and 44% for predicting no change", "least_change_taken_as_resolved": "22%"}, "refractive index": {"bar": "missed, with an error in a change of 11%, against a bar of 3.5% and 22% for predicting no change", "least_change_taken_as_resolved": "13%"}, "mean bond length": {"bar": "missed, with an error in a change of 2.7% among films, against a bar of 2% and 22% for predicting no change", "least_change_taken_as_resolved": "4%"}, "mean coordination number": {"bar": "missed, with an error in a change of 13% (15% among films), against a bar of 10% and 69% for predicting no change", "least_change_taken_as_resolved": "17%"}}, "failed": {"Tauc gap, between like materials": "an error in a change of 29%, against a bar of 9% and 24% for predicting no change"}}, "atoms_in_the_cell": {"As": 16, "S": 26, "Se": 48, "Te": 10}, "density_g_per_cm3": 3.894, "youngs_modulus_gpa": null, "mean_coordination": 2.2, "mean_bond_length_angstrom": 2.375, "formation_energy_ev_per_atom": 0.061, "refractive_index": 2.761, "tauc_gap_ev": 1.264, "bulk_modulus_gpa": null, "shear_modulus_gpa": null, "hse06_gap_between_levels_at_gamma_ev": 0.872, "failures": ["It gave no response to a field. As VASP had left it, its gap in r²SCAN is under 0.25 eV, which is too narrow for a finite field."], "structure_from_the_learned_potential": {"cubic_cell_side_angstrom": 14.344, "positions_angstrom": {"As": [[0.535, 2.694, 13.835], [8.01, 0.729, 12.414], [8.417, 10.042, 6.164], [3.94, 10.492, 0.867], [12.653, 12.48, 1.95], [5.478, 7.039, 4.444], [6.308, 4.448, 12.538], [2.728, 8.387, 4.84], [13.367, 8.018, 5.163], [8.454, 6.834, 2.161], [7.282, 10.579, 10.458], [4.251, 2.013, 13.708], [2.992, 13.597, 0.724], [0.182, 10.807, 4.001], [9.919, 12.804, 10.839], [10.514, 8.639, 0.107]], "S": [[2.391, 7.855, 9.939], [5.821, 9.132, 3.504], [5.802, 11.313, 8.879], [6.986, 5.124, 1.767], [2.977, 9.275, 11.344], [4.99, 0.347, 0.682], [13.021, 6.889, 3.216], [9.264, 1.328, 7.733], [2.468, 0.989, 12.938], [6.748, 8.435, 9.821], [12.429, 7.7, 13.656], [4.387, 13.722, 5.662], [10.016, 6.481, 0.592], [0.145, 1.894, 1.574], [2.087, 11.877, 8.952], [9.844, 2.323, 2.688], [12.743, 10.334, 2.667], [4.328, 7.694, 6.298], [3.54, 6.895, 3.275], [8.37, 0.97, 5.931], [1.725, 1.466, 5.717], [3.898, 12.153, 2.365], [2.878, 12.384, 5.564], [5.043, 12.99, 9.703], [11.831, 6.953, 6.511], [1.87, 9.702, 1.511]], "Se": [[8.398, 5.441, 11.837], [6.216, 12.857, 4.649], [11.079, 13.224, 3.661], [8.771, 3.814, 10.192], [9.002, 8.78, 12.512], [6.576, 0.271, 9.259], [13.287, 1.242, 12.699], [13.504, 9.138, 12.362], [0.47, 0.972, 7.423], [13.612, 4.207, 6.466], [2.95, 10.877, 7.212], [11.84, 9.627, 10.792], [1.087, 7.172, 6.12], [13.71, 12.096, 5.885], [11.843, 13.782, 9.656], [9.379, 10.994, 9.309], [2.586, 4.108, 8.287], [7.837, 13.129, 6.281], [7.936, 9.686, 3.807], [3.552, 8.106, 13.111], [9.816, 2.88, 0.515], [8.111, 7.639, 6.59], [1.674, 7.924, 0.17], [11.087, 11.67, 12.569], [12.978, 4.311, 14.295], [10.623, 10.222, 5.318], [4.345, 2.522, 8.27], [11.604, 1.154, 3.251], [12.548, 7.077, 8.522], [2.24, 1.969, 2.41], [12.672, 0.699, 6.477], [12.68, 4.937, 12.051], [1.092, 6.513, 11.073], [6.084, 1.585, 11.148], [0.469, 12.979, 2.966], [3.265, 11.897, 13.354], [5.772, 3.802, 6.957], [5.765, 5.914, 0.088], [3.348, 3.556, 1.143], [4.927, 5.643, 10.924], [7.627, 2.141, 0.021], [7.187, 9.264, 13.909], [0.106, 10.869, 9.519], [9.484, 5.747, 4.088], [8.483, 7.484, 8.883], [14.124, 5.066, 8.536], [4.689, 3.543, 4.906], [9.778, 2.043, 11.313]], "Te": [[11.73, 4.844, 3.351], [13.578, 2.881, 10.691], [8.745, 12.622, 1.405], [10.515, 13.869, 14.038], [2.716, 4.362, 11.224], [2.101, 3.936, 5.55], [11.289, 2.772, 7.145], [6.825, 11.828, 13.924], [13.923, 13.1, 10.841], [12.357, 10.608, 7.382]]}}, "structure_relaxed_by_dft": {"cubic_cell_side_angstrom": 14.466, "positions_angstrom": {"As": [[0.548, 2.574, 14.0], [8.058, 0.839, 12.238], [8.518, 10.027, 6.169], [4.017, 10.477, 0.874], [13.186, 13.056, 1.989], [5.51, 7.266, 4.474], [6.417, 4.586, 12.502], [2.691, 8.448, 4.917], [13.412, 8.265, 5.256], [8.336, 6.674, 2.097], [7.503, 10.75, 10.605], [4.345, 2.065, 13.916], [3.138, 13.607, 0.649], [0.174, 10.996, 4.073], [10.061, 13.068, 10.692], [10.556, 8.385, 0.328]], "S": [[2.14, 7.816, 10.039], [5.848, 9.42, 3.709], [5.801, 11.334, 9.218], [6.879, 4.963, 1.69], [2.762, 9.348, 11.348], [5.066, 0.357, 0.75], [12.771, 7.226, 3.325], [9.455, 1.082, 8.218], [2.616, 1.052, 13.036], [7.041, 8.578, 10.007], [12.345, 7.524, 13.674], [4.247, 13.749, 5.682], [9.99, 6.201, 0.668], [0.162, 1.816, 1.656], [2.031, 12.043, 8.846], [9.691, 2.258, 2.411], [12.909, 10.886, 2.566], [4.311, 7.748, 6.36], [3.573, 7.015, 3.331], [9.142, 0.541, 6.225], [1.474, 1.471, 5.659], [4.028, 12.209, 2.299], [3.098, 12.069, 5.501], [5.074, 13.053, 10.0], [11.946, 7.178, 6.706], [1.861, 9.839, 1.359]], "Se": [[8.528, 5.562, 11.909], [6.229, 13.355, 4.711], [11.455, 13.719, 3.597], [8.982, 3.972, 10.232], [8.98, 8.779, 12.974], [6.547, 0.143, 9.22], [13.571, 1.099, 12.706], [13.387, 9.187, 12.659], [0.307, 0.975, 7.426], [13.473, 4.326, 6.65], [3.166, 10.876, 7.387], [11.793, 9.875, 11.083], [0.98, 7.163, 6.015], [13.767, 12.273, 5.927], [12.139, 13.931, 9.701], [9.433, 11.237, 9.197], [2.556, 4.035, 8.373], [7.948, 13.121, 6.289], [8.021, 9.696, 3.824], [3.576, 8.281, 13.081], [10.022, 2.528, 0.159], [8.255, 7.661, 6.73], [1.785, 7.984, 0.093], [10.857, 11.672, 12.461], [12.972, 4.063, 14.418], [10.73, 10.36, 5.333], [4.22, 2.329, 8.311], [11.515, 1.597, 3.408], [12.75, 7.297, 8.665], [2.288, 1.832, 2.448], [12.602, 0.856, 6.498], [12.651, 4.727, 12.186], [1.096, 6.392, 11.298], [6.24, 1.707, 10.94], [0.762, 13.21, 3.264], [3.593, 11.904, 13.411], [5.733, 3.452, 6.968], [5.758, 5.885, 0.015], [3.344, 3.51, 1.252], [4.982, 5.758, 10.897], [7.684, 2.214, 14.24], [7.347, 9.628, 14.425], [0.136, 10.927, 9.434], [9.331, 5.75, 4.164], [8.791, 7.717, 9.002], [14.17, 5.14, 8.669], [4.556, 3.339, 4.919], [9.95, 2.168, 11.343]], "Te": [[11.669, 5.11, 3.569], [13.84, 2.829, 10.802], [9.063, 13.073, 1.331], [10.833, 14.274, 14.104], [2.87, 4.369, 11.261], [2.099, 3.881, 5.618], [11.26, 2.828, 7.465], [7.031, 12.162, 14.164], [14.107, 13.014, 10.957], [12.382, 10.779, 7.42]]}}, "structure_as_vasp_had_left_it": {"cubic_cell_side_angstrom": 14.428, "positions_angstrom": {"As": [[0.507, 2.599, 13.966], [7.987, 0.776, 12.356], [8.413, 10.04, 6.168], [4.009, 10.484, 0.853], [13.037, 13.024, 1.986], [5.509, 7.213, 4.468], [6.445, 4.548, 12.541], [2.701, 8.438, 4.914], [13.437, 8.241, 5.28], [8.402, 6.787, 2.083], [7.432, 10.664, 10.552], [4.311, 2.089, 13.873], [3.1, 13.609, 0.64], [0.097, 10.902, 3.985], [10.001, 13.002, 10.71], [10.611, 8.476, 0.204]], "S": [[2.204, 7.777, 10.001], [5.823, 9.334, 3.601], [5.791, 11.293, 9.112], [6.967, 5.037, 1.728], [2.828, 9.318, 11.281], [5.044, 0.372, 0.731], [12.893, 7.27, 3.297], [9.425, 1.086, 8.155], [2.573, 1.062, 13.02], [6.957, 8.491, 9.949], [12.428, 7.543, 13.625], [4.235, 13.734, 5.628], [10.011, 6.317, 0.602], [0.143, 1.889, 1.682], [1.995, 12.023, 8.859], [9.746, 2.429, 2.498], [12.797, 10.83, 2.483], [4.345, 7.787, 6.349], [3.553, 6.969, 3.351], [9.039, 0.566, 6.192], [1.505, 1.432, 5.685], [3.989, 12.195, 2.296], [3.014, 12.116, 5.497], [5.059, 12.978, 9.936], [11.935, 7.182, 6.709], [1.859, 9.801, 1.323]], "Se": [[8.542, 5.508, 11.874], [6.212, 13.18, 4.711], [11.325, 13.661, 3.621], [8.883, 3.859, 10.213], [9.04, 8.798, 12.766], [6.537, 0.157, 9.277], [13.481, 1.097, 12.714], [13.429, 9.113, 12.421], [0.325, 0.926, 7.439], [13.466, 4.308, 6.629], [3.103, 10.886, 7.358], [11.768, 9.689, 10.889], [1.028, 7.158, 6.081], [13.727, 12.19, 5.877], [12.086, 13.925, 9.721], [9.413, 11.139, 9.21], [2.567, 4.015, 8.385], [7.849, 13.097, 6.378], [7.97, 9.724, 3.804], [3.645, 8.276, 13.027], [9.956, 2.661, 0.252], [8.164, 7.649, 6.656], [1.832, 7.954, 0.048], [10.891, 11.679, 12.473], [12.916, 4.131, 14.344], [10.636, 10.398, 5.349], [4.252, 2.328, 8.335], [11.535, 1.574, 3.404], [12.79, 7.331, 8.65], [2.27, 1.852, 2.448], [12.596, 0.821, 6.483], [12.574, 4.697, 12.088], [1.125, 6.397, 11.278], [6.128, 1.614, 11.07], [0.694, 13.134, 3.206], [3.534, 11.91, 13.357], [5.751, 3.464, 6.986], [5.792, 5.9, 0.063], [3.348, 3.53, 1.27], [5.01, 5.691, 10.895], [7.655, 2.189, 14.338], [7.365, 9.466, 14.255], [0.09, 10.906, 9.428], [9.471, 5.881, 4.129], [8.685, 7.611, 8.936], [14.131, 5.11, 8.668], [4.582, 3.32, 4.936], [9.847, 2.084, 11.369]], "Te": [[11.761, 5.155, 3.452], [13.804, 2.786, 10.779], [8.927, 12.967, 1.375], [10.73, 14.003, 14.01], [2.881, 4.344, 11.261], [2.11, 3.849, 5.626], [11.258, 2.814, 7.415], [6.98, 12.018, 14.111], [14.045, 12.988, 10.977], [12.256, 10.846, 7.443]]}}, "notes_on_the_results": {"why_null": "Values of youngs_modulus_gpa, bulk_modulus_gpa and shear_modulus_gpa that aren't known to be sound are left out."}, "run_times": ["melt and quench on a learned NEP in LAMMPS, and an anneal on PET-MAD-S 1.6, 6 runs (100 atoms): 809 to 898 s each on 4 vCPUs (Intel Xeon).", "r²SCAN+rVV10 relaxation in our DFT code, 5 runs (100 atoms): 154 to 370 s each on 8 vCPUs (AMD EPYC, Intel Xeon).", "r²SCAN optical spectrum and HSE06 levels in our DFT code, 5 runs (100 atoms): 102 to 127 s each on 16 vCPUs (AMD EPYC)."]}